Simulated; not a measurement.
{"property": "capture of carriers at a defect's level", "host": "Hf₀.₅Zr₀.₅O₂ in hafnia's polar orthorhombic form, with Hf and Zr in alternate (001) planes", "formula": "HfZrO4", "space_group": "Pc", "defect": "a vacancy of Zr next to an interstitial H", "symbol": "v_Zr–H_i", "level": "(+1/0)", "method": "Every value is calculated by DFT, and not measured, in our plane-wave PAW DFT code. Each is under its method's name: the screened hybrid HSE06; DD-r²SCAN, which is r²SCAN with a share of 1/ε∞ = 0.205 of unscreened exact exchange; the middle-range hybrid HISS; or plain r²SCAN, whose gap is too narrow. The cell has 144 sites, on r²SCAN's lattice, with one mean-value k-point and smooth cutoffs centred on 510 eV (HSE06 and HISS) and 540 eV (DD-r²SCAN and r²SCAN). Each charge's start came from a search of many sites, shapes and spins in r²SCAN and HSE06, on an earlier build. HSE06 relaxed those starts. To find two states that a downhill path joins, one charge's structure is then given the other charge and relaxed. Each method relaxed both states at those spins, and followed each along the line through the minima, with closed shells kept unpolarised. Lower electronic states were searched for at both minima's structures, and not at the other points. The points take a looser SCF tolerance than the default, which moved a test's energy by under 0.2 meV. Where the carrier leaves its orbital on the defect, the difference of the two curves is extended as a straight line. Levels have Kumagai and Oba's correction (Phys. Rev. B 89, 195205), and count from that method's own band edges. The ions beyond the cell are added, as a second vibration that a point charge displaces, to the relaxation energies, Huang–Rhys factors, light, barriers and cross-sections. Cross-sections follow Alkauskas, Yan and Van de Walle (Phys. Rev. B 90, 075202), on each method's anharmonic curves. All take HSE06's electron–phonon coupling with the bands within 26 meV of the edge, uncorrected for the cell's charge, and a point charge's Sommerfeld factor at HSE06's harmonic mean mass. That analysis is by our own code. There is no spin–orbit coupling, dispersion term, vibrational entropy or narrowing of the gap by vibrations.", "lab_check": {"result": "This kind missed most of the marks that were set before it was compared with measurements. Only its levels passed. The figures are HSE06's, mostly for Si, Ge and GaN, and no gate oxide or silicon nitride was checked.", "levels": "Passed in HSE06 and DD-r²SCAN, and missed in the other two. 55 of 57 were found, and missed by 0.13 eV on average (10% of the gap), and by up to 0.67. DD-r²SCAN's missed by 0.13, HISS's by 0.18 and r²SCAN's by 0.28. Differences within a host missed by 0.14 eV, which is 90% of their mean size, though those over 0.2 eV had the right sign in 93% of pairs. The only three in oxides (Ga₂O₃ and ZnO) were all about 0.4 eV too shallow (34 to 71% of their depth). HSE06's gaps of GaN and AlN are 8% too narrow, and the other hybrids' 5 to 16% too wide. Oxides' gaps may be further off.", "relaxation_energies": "Missed. 20 were too large by 0.17 eV on average (53% of the measured mean), as an offset and not a factor, and the other hybrids' were larger still. In GaN about 0.07 eV of that comes from how the measured ones are defined. Changes within a host were good to 28%, and those over 0.1 eV had the right sign in 96% of pairs. Ten phonon energies were 37% too low, largely as they leave out the ions beyond the cell.", "light": "Missed. All 16 energies were too low, by 0.45 eV on average (17%; DD-r²SCAN's missed by 12% and HISS's by 11%) and by up to 1.3 in ZnO, though changes over 0.2 eV within a host all had the right sign. Ten widths in GaN were within 11% on average, but their order was unreliable.", "cross_sections": "Missed badly. 30 of 44 got a value. The 16 that release under three times their relaxation energy were off by a median factor of 10, and by up to 10⁵. The other 14 were off by a median factor of about 6,000, and by up to 10¹⁰ or more, nearly all too low, as were all 7 at attractive centres.", "barriers": "Missed. The cross-sections' own had a value for only 11, which missed by 0.02 eV on average, or as much as their size. Of the 16 classical barriers on the curves, 8 were under 0.1 eV, and the rest were 0.12 to 2.3 eV. So a high barrier or a small cross-section here doesn't show that the real capture is slow."}, "known_error": "A random sample, of 69 levels of 25 defects, was repeated in HSE06 in a cell about twice as large, at one k-point. In gaps over 2 eV the levels moved by 0.3% of the gap on average, the relaxation energies by 1.5% of their mean and the barriers by 5% of theirs. In narrower gaps those were 1.3%, 7% and 27%, the last mostly in a few cases. Cross-sections typically moved under twofold, but at worst by over 10⁵ (in Ge). By the later, fuller set of those repeats, about one in nine distances between the minima, and one in seven Huang–Rhys factors, moved by 10% or more. Searching 26 crossings in all coordinates changed their barriers by about 20% of their mean, and lowered 5 by over 0.1 eV. In a small cell, VASP's HSE06 repeated 172 sums of the two relaxation energies to 0.3% of their mean in the wider gaps, and to 0.5% in the narrower. In one more it ended in another electronic state, and was 55% higher. A barrier that rests on an extended curve is rough. Searching 61 defects again, with three times the random moves, found a lower state at 7 of their 183 stable charges (4%).", "definitions": "Q is the mass-weighted distance along the straight line from the higher charge's minimum (x = 0) to the lower's (x = 1). A charge's relaxation energy is its energy at the other's structure above its own minimum. Its phonon energy is from the cell's curvature along Q about that minimum, and its Huang–Rhys factor counts the phonons in its relaxation. A barrier on the curves is the least classical energy at which the two states meet, with the carrier at its band's edge. Tunnelling or a crossing off the line can make a real activation energy far lower, and a repulsive centre's field adds to it. Marcus's is (released − λ)²/4λ, for the mean relaxation energy λ, where the two are within twofold. A capture is inverted if it releases more than the final charge's relaxation energy. Light's energies are vertical ones, between the level and that band's edge. They're given where they lie in the gap and both charges keep the carrier on the defect, and don't show that it glows. A width is at half height, for a Gaussian. It takes one vibration along the line for all those in the cell, and so is narrower than they would give wherever soft and stiff ones both take part. A cross-section is for direct capture by many phonons alone, into one final structure, and is the coefficient over √(3kT/m), with the density-of-states mass. It leaves out capture through excited or hydrogen-like states, other vibrations, Auger capture and light, so a real one can be far larger. The carrier is taken to be in its band, though many oxides trap holes by themselves. A host's atom between the sites, with an empty site beside it, has sometimes just swung aside by about 1 Å, with its bonds whole. A small v is a vacancy.", "notes_with_values_in_HSE06_unless_they_name_another_method": ["In this host HSE06 traps a hole with no defect, about 0.35 eV from its band's edge. So a defect binds one only by as much as its level is deeper than that.", "Some of these results are doubtful; see the notes after them."], "band_gap_eV": {"HSE06": 5.62, "DD-r²SCAN": 6.33, "HISS": 6.49, "r²SCAN": 4.47}, "level_above_valence_band_eV": {"HSE06": 0.18, "DD-r²SCAN": 0.33, "HISS": 0.57, "r²SCAN": 0.06}, "distance_between_the_minima_u½Å": {"HSE06": 6.09, "DD-r²SCAN": 6.11, "HISS": 6.4, "r²SCAN": 2.09}, "longest_move_of_an_atom_Å": {"HSE06": 0.74, "DD-r²SCAN": 0.74, "HISS": 0.8, "r²SCAN": 0.1}, "part_of_each_relaxation_energy_from_ions_beyond_the_cell_eV": 0.29, "states": [{"charge": 1, "net_spin_μB": 0, "structure_in_HSE06": "One H lies between the sites, with 1 O at 0.97 Å. A 7-fold site of Zr is empty, 1.49 Å from the H. Of the host's other atoms, these have drawn together: O–O from 2.53 to 1.48 Å and O–O from 2.73 to 1.38 Å. Of the host's other atoms, these have drawn apart: Zr–O from 2.03 to 3.02 Å and Zr–O from 2.16 to 3.07 Å.", "relaxation_is_a_rough_one_from_an_extended_curve_in": "r²SCAN", "relaxation_energy_eV": {"HSE06": 1.21, "DD-r²SCAN": 1.26, "HISS": 1.77, "r²SCAN": 0.58}, "phonon_energy_meV": {"HSE06": 53, "DD-r²SCAN": 53, "HISS": 65, "r²SCAN": 24}, "Huang_Rhys_factor": {"HSE06": 21.0, "DD-r²SCAN": 22.0, "HISS": 26.0, "r²SCAN": 16.0}}, {"charge": 0, "net_spin_μB": 1, "structure_in_HSE06": "One O lies between the sites, with 1 O at 1.31 Å and 1 Hf at 2.37 Å. One H lies between the sites, with 1 O at 0.97 Å. A 7-fold site of Zr is empty, 1.60 Å from the O and 1.54 Å from the H. A 3-fold site of O is empty, 1.06 Å from the O and 2.68 Å from the H. The two empty sites are 2.03 Å apart. Those two atoms are 2.45 Å apart.", "relaxation_energy_eV": {"HSE06": 4.98, "DD-r²SCAN": 5.16, "HISS": 5.73, "r²SCAN": 0.8}, "phonon_energy_meV": {"HSE06": 36, "DD-r²SCAN": 37, "HISS": 38, "r²SCAN": 32}, "Huang_Rhys_factor": {"HSE06": 130.0, "DD-r²SCAN": 130.0, "HISS": 150.0, "r²SCAN": 20.0}}], "electron_capture": {"reaction": "v_Zr–H_i(+1) + e⁻ → v_Zr–H_i(0)", "centre": "attractive", "energy_released_eV": {"HSE06": 5.44, "DD-r²SCAN": 6.0, "HISS": 5.92, "r²SCAN": 4.41}, "barrier_rests_on_an_extended_curve_in": "HSE06, DD-r²SCAN and HISS", "barrier_on_the_curves_eV": {"HSE06": 0.03, "DD-r²SCAN": 0.08, "HISS": "0.0 to 0.1, by where the extension begins", "r²SCAN": "over 2.5"}, "Marcus's_barrier_eV": {"r²SCAN": "over 2.5"}, "emitted_light_eV": {"HSE06": 0.47, "DD-r²SCAN": 0.84, "HISS": 0.2, "r²SCAN": 3.61}, "its_width_at_0_K_eV": {"r²SCAN": 0.49}, "doubts_on_the_cross_section": "In HSE06 and DD-r²SCAN the curves cross close to the minimum at which the coupling was taken, where a coupling that is linear in the move vanishes, so the cross-section may be off tenfold or more, mostly by being too small. An attractive centre often captures much faster through its hydrogen-like states.", "direct_multiphonon_cross_section_at_300_K_cm²": {"HSE06": 4.9e-15, "DD-r²SCAN": 2.6e-15}, "its_range_among_the_hybrids_in_decades": 0.3, "in_HSE06": {"coupling_eV_per_u½Å": 0.092, "coupling_taken_at": "v_Zr–H_i(+1)", "Sommerfeld_factor_at_300_K": 9.2, "coefficient_at_300_K_cm³_per_s": 4.2e-08, "cross_section_cm²": {"150 K": 8.3e-15, "450 K": 3.6e-15}, "its_activation_energy_near_300_K_eV": -0.02}}, "hole_capture": {"reaction": "v_Zr–H_i(0) + h⁺ → v_Zr–H_i(+1)", "centre": "neutral", "energy_released_eV": {"HSE06": 0.18, "DD-r²SCAN": 0.33, "HISS": 0.57, "r²SCAN": 0.06}, "barrier_rests_on_an_extended_curve_in": "r²SCAN", "Marcus's_barrier_eV": {"r²SCAN": 0.14}, "absorbed_light_that_frees_the_carrier_eV": {"HSE06": 5.15, "DD-r²SCAN": 5.49, "HISS": 6.3, "r²SCAN": 0.86}, "direct_multiphonon_cross_section_at_300_K_cm²": {"HSE06": 2.5e-22, "DD-r²SCAN": 1.6e-20, "HISS": 8.7e-24}, "its_range_among_the_hybrids_in_decades": 3.3, "in_HSE06": {"coupling_eV_per_u½Å": 0.042, "coupling_taken_at": "v_Zr–H_i(+1)", "Sommerfeld_factor_at_300_K": 1.0, "coefficient_at_300_K_cm³_per_s": 1.8e-15, "cross_section_cm²": {"150 K": "under 1e-24", "450 K": 1.3e-19}, "its_activation_energy_near_300_K_eV": 0.49}}, "agreement_between_methods": {"the_level_lies": {"in the gap's lower half": "HSE06, DD-r²SCAN, HISS and r²SCAN"}, "the_lower_barrier_on_the_curves_is": {"the electron's": "HSE06 and DD-r²SCAN", "the hole's": "r²SCAN"}, "the_electron's_capture_is": {"inverted": "HSE06, DD-r²SCAN, HISS and r²SCAN"}, "the_hole's_capture_is": {"not inverted": "HSE06, DD-r²SCAN, HISS and r²SCAN"}, "range_of_λ_among_the_hybrids_as_percent_of_its_mean": 19}, "atoms_in_HSE06": {"orbital_that_takes_the_carrier": "By Löwdin's projections at x = 0.43 and one k-point, which can make like atoms differ, it has 34% on O2 (mostly p), 29% on O4 (mostly p) and 23% on O3 (mostly p), and 1% on the half of the atoms that is furthest from the defect.", "bonds_and_near_distances_that_change_most_Å_from_+1_to_0": ["O4–O2 1.478 → 2.662", "O4–O3 2.404 → 3.163", "Zr2–O2 3.016 → 2.295", "O2–O8 3.309 → 3.900", "O2–O5 3.558 → 4.135", "Zr1–O4 2.674 → 2.098", "Zr2–O3 3.562 → 2.999", "Hf3–O4 2.400 → 2.056", "Hf4–O3 2.194 → 2.373"], "shortest_distances_between_a_vacancy's_neighbours_Å": ["O–O 1.38 → 1.31 (2.73 in the perfect crystal)", "O–O 1.48 → 2.66 (2.53 in the perfect crystal)", "O–O 2.61 → 2.61 (2.54 in the perfect crystal)", "O–O 2.77 → 2.73 (2.56 in the perfect crystal)", "O–O 2.77 → 2.79 (2.56 in the perfect crystal)", "O–O 2.40 → 3.16 (3.65 in the perfect crystal)"], "columns": "atom | place at x = 0, in Å from the defect's middle | move to x = 1, in Å | moments at x = 0 and 1, in μB | Bader charges likewise", "nearest_atoms": ["H1 | 0.03 -0.21 0.71 | 0.03 0.03 0.06 | 0.00 0.00 | 0.64 0.64", "O1 | -0.55 -0.75 1.28 | 0.02 0.03 0.05 | 0.00 0.00 | -1.34 -1.34", "O2 | -0.97 -0.36 -1.49 | -0.51 -0.51 0.03 | 0.00 0.34 | -0.20 -0.51", "O3 | 0.24 -1.01 -1.67 | -0.45 -0.19 0.23 | 0.00 0.56 | -0.60 -0.31", "O4 | -0.99 1.03 -2.00 | -0.28 0.67 -0.12 | 0.00 0.01 | -0.74 -1.34", "O5 | 1.43 1.24 0.61 | 0.00 -0.01 0.01 | 0.00 0.00 | -1.34 -1.34", "O6 | -1.37 1.65 0.67 | 0.02 0.01 0.00 | 0.00 0.00 | -1.33 -1.34", "O7 | 2.00 -1.49 1.10 | 0.00 0.00 -0.02 | 0.00 0.00 | -1.37 -1.38", "O8 | 1.75 1.42 -2.14 | -0.09 -0.07 0.04 | 0.00 0.00 | -1.31 -1.32", "Hf1 | 0.33 -2.55 1.89 | 0.01 -0.01 -0.01 | 0.00 0.00 | 2.79 2.78", "Hf2 | -2.35 0.27 1.86 | 0.01 0.01 -0.02 | 0.00 0.00 | 2.78 2.78", "Hf3 | 0.39 2.55 -3.23 | -0.10 -0.03 0.05 | 0.00 0.00 | 2.79 2.79", "Zr1 | -2.66 2.57 -0.59 | 0.06 -0.05 -0.12 | 0.00 0.00 | 2.73 2.74", "Hf4 | 0.21 -2.44 -3.34 | 0.01 -0.06 -0.04 | 0.00 0.01 | 2.77 2.76", "Zr2 | -2.76 -2.62 -0.62 | 0.01 0.03 -0.01 | 0.00 0.02 | 2.71 2.72"]}, "curves_in_HSE06": {"columns": "x | Q in u½Å | the cell's energy in eV above its own minimum, of v_Zr–H_i(+1) | of v_Zr–H_i(0). Brackets mark a point that the curve leaves out, as one charge's electrons are changing their state there or before it, and a dash one that wasn't obtained.", "points": ["-0.32 | -1.97 | 2.658 | –", "-0.27 | -1.66 | 1.618 | –", "-0.18 | -1.08 | 0.511 | (5.790)", "0.00 | 0.00 | 0.000 | 4.690", "0.14 | 0.87 | 0.118 | 3.360", "0.29 | 1.74 | 0.303 | 2.282", "0.43 | 2.61 | 0.462 | 1.507", "0.57 | 3.48 | 0.588 | 0.901", "0.71 | 4.35 | 0.694 | 0.427", "0.86 | 5.22 | 0.794 | 0.113", "1.00 | 6.09 | 0.924 | 0.000", "1.16 | 7.07 | 1.218 | 0.162", "1.31 | 7.96 | (1.727) | 0.622", "1.45 | 8.83 | (2.544) | 1.426", "1.59 | 9.69 | – | 2.631"]}, "host_crystal": {"primitive_cell_Å": ["0.0000 5.0511 0.0000", "-0.0077 0.0000 5.0781", "5.2654 0.0000 -0.0080"], "supercell_matrix": [[-2, 1, -1], [1, -2, -1], [-1, -2, 1]], "nearest_image_Å": 12.5, "means_over_directions_in_r²SCAN": {"optical_permittivity": 4.88, "static_permittivity": 23.6, "mean_longitudinal_optical_phonon_meV": 83}, "masses_of_one_band_and_valley_in_HSE06": {"electron": {"density_of_states": 1.8, "harmonic_mean": 1.8}, "hole": {"density_of_states": 2.5, "harmonic_mean": 1.7}}}, "notes_on_the_results": {"notes_with_values_in_HSE06_unless_they_name_another_method": ["This v_Zr–H_i(+1) lies 1.14 eV above the lowest that was found at that charge, and so is metastable. The level between the two charges' lowest states is at 1.32 eV from the valence band's edge.", "At the other charge's structure v_Zr–H_i(+1) has a lower electronic state than the one whose values are given: by 0.79 eV in HSE06 (net spin 2 μB), 0.95 eV in DD-r²SCAN (net spin 2 μB) and 1.08 eV in HISS (net spin 2 μB).", "In HSE06, DD-r²SCAN and HISS an atom moves by over 0.6 Å, so one straight vibration describes the change only roughly.", "In HISS the carrier changes its orbital on the defect between the minima. The curves keep to one orbital, so barriers beyond that change are less sure.", "In r²SCAN an atom ended over 0.25 Å from its start, so the values are for another structure than HSE06's.", "With no defect, this host traps two holes in HSE06 as an O–O bond, and this level is little deeper than that, if at all. "]}, "run_times": ["HSE06 relaxation and search for lower electronic states in our DFT code, 4 runs (144 atoms): 31 to 62 s each on one H100.", "HSE06 in our DFT code: both charges' relaxations, the points of both curves, and the searches for lower electronic states (144 atoms): 328 s on one H100.", "HSE06 relaxation of the perfect supercell, and band edges in the primitive cell, in our DFT code (144 atoms): 24 s on one H200.", "HSE06 electron–phonon couplings with the band edges in our DFT code (144 atoms): 63 s on one H100.", "DD-r²SCAN in our DFT code: both charges' relaxations, the points of both curves, and the searches for lower electronic states (144 atoms): 379 s on one H100.", "DD-r²SCAN relaxation of the perfect supercell, and band edges in the primitive cell, in our DFT code (144 atoms): 24 s on one H200.", "HISS in our DFT code: both charges' relaxations, the points of both curves, and the searches for lower electronic states (144 atoms): 406 s on one H100.", "HISS relaxation of the perfect supercell, and band edges in the primitive cell, in our DFT code (144 atoms): 34 s on one H200.", "r²SCAN in our DFT code: both charges' relaxations, the points of both curves, and the searches for lower electronic states (144 atoms): 2,332 s on 32 vCPUs (AMD EPYC 9755).", "r²SCAN relaxation of the perfect supercell, and band edges in the primitive cell, in our DFT code (144 atoms): 17 s on 32 vCPUs (AMD EPYC)."]}